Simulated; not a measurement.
{"formula": "NaBi(CO3)2", "space_group": "Pmc2_1", "property": "spin–orbit splittings at the band edges", "method": {"name": "r²SCAN with spin–orbit coupling", "program": "dft", "known_error": "In our tests on 11 semiconductors with no atom heavier than tellurium, r²SCAN's split-off energies were typically 5% under the measured ones (in Carrier and Wei, arXiv:cond-mat/0403409), while its gaps are usually too narrow, and its spin splittings have had only one test against measurement (Sakano et al., arXiv:1205.3005)."}, "notes": ["The bands, and so the gap, were made self-consistent with spin–orbit coupling, with no atom moved.", "Coordinates of k are in the reciprocal axes of the conventional cell.", "The remaining notes are on the crystal's structure and ground state.", "With spin–orbit coupling a gap in r²SCAN is usually too narrow, so it needn't be nearer the real one than the gap without."], "structure": {"cell": {"a": 5.161, "b": 6.532, "c": 7.002}, "sites": [["Na", "2a", 0, 0.0479, 0], ["Bi", "2b", 0.5, 0.3537, 0.3304], ["C", "2a", 0, 0.4827, 0.9716], ["C", "2b", 0.5, 0.0743, 0.7145], ["O", "2a", 0, 0.3365, 0.4006], ["O", "2b", 0.5, 0.2537, 0.6349], ["O", "4c", 0.2183, 0.3921, 0.0016], ["O", "4c", 0.288, 0.0165, 0.2545]], "relaxed_in": "r²SCAN", "starting_structure": "a guess, made by putting other elements into another crystal's structure, and relaxing or resizing it with learned potentials"}, "values": {"r²SCAN_gap_without_the_coupling_eV": 4.41, "r²SCAN_gap_with_the_coupling_eV": 3.45, "valence_top_at": "zone-boundary point k = (0, 0.5, 0)", "conduction_bottom_at": "near k = (0.5, 0.38, 0)", "valence_spin_splitting_meV": 0, "valence_spin_splitting_coefficient_α_eV_Å": "under 0.05", "conduction_spin_splitting_meV": 110, "conduction_spin_splitting_coefficient_α_eV_Å": 0.67}, "ground_state": {"method": "r²SCAN", "program": "dft", "energy_above_hull_meV_per_atom": 5, "magnetic_order": "none"}, "notes_on_the_results": {"notes": ["Without the coupling, neither edge is a threefold level that lies clear of the other bands, so no split-off energy is given.", "Spins at the valence edge: the band's two branches lie within 1 meV of each other. Near the zone-boundary point k = (0, 0.5, 0) they have no splitting that is linear in k, or one with a coefficient under 0.05 eV Å. The fit gives about 0.012, which is too small to be resolved here.", "Spins at the conduction edge: the band's two branches lie 107 meV apart. The edge lies 0.120 Å⁻¹ from the zone-boundary point k = (0.5, 0.5, 0), where time reversal makes them meet, and 28 meV lower than the band there. Near that point they part by 2αk, with a linear coefficient α of 0.67 eV Å along [1 0 0], 0.47 along [0 1 0], and next to nothing at right angles to both. The edge's offset is partly in a direction with less splitting, and parts the levels only as 0.084 Å⁻¹ would at the largest α. The spins keep mostly to one axis, along [0 1 0]. Their component along it makes up 100% of their squared length, with each direction of k weighted by its splitting squared. But the spin–orbit field that splits the branches keeps less to one axis than the spins do, since they follow it more fully along some axes than along others. The field's share, which is the largest α² over the sum of α² along α's three principal axes, is 67%, and counts as the overall share. Rashba's pattern makes up 53% of the spins' squared length, with the same weights.", "The remaining notes are on the crystal's structure and ground state.", "The crystal lies 5 meV per atom above another structure of this formula, one from our own calculations in space group P2_1.", "Without spin–orbit coupling, a wide gap in r²SCAN of an oxide of Bi is typically within about 10% of the measured edge of absorption."]}, "run_times": {"this_property": ["r²SCAN+SOC single point with band energies (20 atoms, 48 k-points, with a search for the band edges over many further k-points): 2.2 min on 16 vCPUs (Intel Xeon)."]}}